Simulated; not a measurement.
{"series": "Exchange of Cp in MCp2Me2 with HF, in the gas", "what_changes": "the central atom, M", "about": "These values are gathered from the members' own records, and the series may have further members that aren't given here. A pair of members is compared in the methods that have both. The methods disagree on it if two put it in opposite orders, each by more than any stated margin, and it's otherwise too close to tell if one is within that margin. Signs are counted likewise. A percentage is null where the mean size is within the margin. Agreement between methods doesn't show that they're right.", "quantities": [{"quantity": "the reaction's enthalpy at 298 K, in kJ/mol", "methods_and_checks": ["Single points, in Gaussian bases, on PBE0-D3(BJ) structures, with shared vibrational and spin–orbit terms. CCSD(T) is in a triple-zeta basis, with MP2's correction to quadruple zeta. A member may never have been made. The check that follows covers only the members that are marked as within it. On 30 measured exchange enthalpies (nearly all the mean, per ligand, of replacing all of a centre's halides, methyls or hydrides with HF or water), ωB97M-V is off by a mean of 5 kJ/mol (11%), and passes the marks that were set beforehand."], "members": [{"member": "TiCp2Me2", "ωB97M-V": -42.8, "PBE0-D3(BJ)": -39.4, "r²SCAN-D4": -53.7, "ωB97M(2)": -20.1, "CCSD(T)": -21.6}, {"member": "ZrCp2Me2", "ωB97M-V": -9.4, "PBE0-D3(BJ)": -8.1, "r²SCAN-D4": -21.2, "ωB97M(2)": 0.8, "CCSD(T)": 1.9}, {"member": "HfCp2Me2", "ωB97M-V": -24.3, "PBE0-D3(BJ)": -24.6, "r²SCAN-D4": -38.9, "ωB97M(2)": -9.5, "CCSD(T)": -24.8}], "agreement": {"margin": 4.0, "all methods": {"on_each_member's_sign": {"agree": 2, "disagree": 0, "too_close_to_tell": 1}, "on_each_pair's_order": {"agree": 2, "disagree": 0, "too_close_to_tell": 1}}, "PBE0-D3(BJ) against ωB97M-V": {"on_each_member's_sign": {"agree": 3, "disagree": 0}, "on_each_pair's_order": {"agree": 3, "disagree": 0}, "mean_difference": 1.47, "mean_absolute_difference_as_percent_of_the_mean_size": 6.5, "mean_absolute_difference_in_changes_between_members_as_percent_of_their_mean_size": 11.1}, "r²SCAN-D4 against ωB97M-V": {"on_each_member's_sign": {"agree": 3, "disagree": 0}, "on_each_pair's_order": {"agree": 3, "disagree": 0}, "mean_difference": -12.4, "mean_absolute_difference_as_percent_of_the_mean_size": 48.8, "mean_absolute_difference_in_changes_between_members_as_percent_of_their_mean_size": 11.1}, "ωB97M(2) against ωB97M-V": {"on_each_member's_sign": {"agree": 2, "disagree": 0, "too_close_to_tell": 1}, "on_each_pair's_order": {"agree": 3, "disagree": 0}, "mean_difference": 15.9, "mean_absolute_difference_as_percent_of_the_mean_size": 62.4, "mean_absolute_difference_in_changes_between_members_as_percent_of_their_mean_size": 37.4}, "CCSD(T) against ωB97M-V": {"on_each_member's_sign": {"agree": 2, "disagree": 0, "too_close_to_tell": 1}, "on_each_pair's_order": {"agree": 2, "disagree": 0, "too_close_to_tell": 1}, "mean_difference": 10.7, "mean_absolute_difference_as_percent_of_the_mean_size": 43.1, "mean_absolute_difference_in_changes_between_members_as_percent_of_their_mean_size": 65.0}}}, {"quantity": "the saddle point's enthalpy over the separate reactants at 298 K, in kJ/mol", "methods_and_checks": ["Single points, in Gaussian bases, on PBE0-D3(BJ) structures, with shared vibrational and spin–orbit terms. CCSD(T) is in a triple-zeta basis, with MP2's correction to quadruple zeta. A member may never have been made. The check that follows covers only the members that are marked as within it. A check on 9 measured activation energies (of β-hydride elimination from alkyls of B, Al and Ga, and of the decay of SiH4, Si2H6 and GeH4) missed its marks, as only 5 gave a saddle in PBE0. With ωB97M-V added for such saddles, 9 of the same cases give one, and ωB97M-V is off by a mean of 10 kJ/mol (6.3%), and most on Si2H6, whose saddle lies under its products. Its changes between like molecules are 83% off, and too few are clear for a verdict. Any complex of the two reactants isn't calculated here. Where a Lewis acid meets a base such as NH3 or H2O, the barrier from their complex can be higher by 100 kJ/mol or more."], "members": [{"member": "TiCp2Me2", "ωB97M-V": 69.1, "PBE0-D3(BJ)": 63.0, "r²SCAN-D4": 46.5, "ωB97M(2)": 87.8, "CCSD(T)": 85.8}, {"member": "ZrCp2Me2", "ωB97M-V": 66.9, "PBE0-D3(BJ)": 62.0, "r²SCAN-D4": 44.0, "ωB97M(2)": 77.3, "CCSD(T)": 79.8}, {"member": "HfCp2Me2", "ωB97M-V": 62.7, "PBE0-D3(BJ)": 57.1, "r²SCAN-D4": 40.0, "ωB97M(2)": 75.0, "CCSD(T)": 71.7}], "agreement": {"margin": 4.0, "all methods": {"on_each_member's_sign": {"agree": 3, "disagree": 0}, "on_each_pair's_order": {"agree": 1, "disagree": 0, "too_close_to_tell": 2}}, "PBE0-D3(BJ) against ωB97M-V": {"on_each_member's_sign": {"agree": 3, "disagree": 0}, "on_each_pair's_order": {"agree": 2, "disagree": 0, "too_close_to_tell": 1}, "mean_difference": -5.53, "mean_absolute_difference_as_percent_of_the_mean_size": 8.4, "mean_absolute_difference_in_changes_between_members_as_percent_of_their_mean_size": 18.7}, "r²SCAN-D4 against ωB97M-V": {"on_each_member's_sign": {"agree": 3, "disagree": 0}, "on_each_pair's_order": {"agree": 1, "disagree": 0, "too_close_to_tell": 2}, "mean_difference": -22.7, "mean_absolute_difference_as_percent_of_the_mean_size": 34.3, "mean_absolute_difference_in_changes_between_members_as_percent_of_their_mean_size": 4.7}, "ωB97M(2) against ωB97M-V": {"on_each_member's_sign": {"agree": 3, "disagree": 0}, "on_each_pair's_order": {"agree": 1, "disagree": 0, "too_close_to_tell": 2}, "mean_difference": 13.8, "mean_absolute_difference_as_percent_of_the_mean_size": 20.8, "mean_absolute_difference_in_changes_between_members_as_percent_of_their_mean_size": 129.7}, "CCSD(T) against ωB97M-V": {"on_each_member's_sign": {"agree": 3, "disagree": 0}, "on_each_pair's_order": {"agree": 2, "disagree": 0, "too_close_to_tell": 1}, "mean_difference": 12.9, "mean_absolute_difference_as_percent_of_the_mean_size": 19.4, "mean_absolute_difference_in_changes_between_members_as_percent_of_their_mean_size": 120.3}}}]}